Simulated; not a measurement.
{"formula": "Y8As3Se4", "space_group": "C2/m", "property": "electric field gradients and quadrupole couplings", "method": {"name": "r²SCAN+rVV10", "program": "dft", "known_error": "In our tests on 74 crystals, 83 quadrupole couplings of various elements lay typically 10% from the measured ones, and within 25% four times in five, though small ones can be far off."}, "notes": ["The gradients are for atoms at rest. Vzz is the tensor's principal value of largest size. A coupling is the size of eQVzz/h, for the isotope's tabulated quadrupole moment Q (Stone, IAEA, INDC(NDS)-0833, 2021). A site's number counts its element's sites in the structure's order."], "caution": "Some of these results are doubtful; see the notes after them.", "values": {"sites": {"Y1": {"Vzz_1e21_V_per_m2": -3.63, "asymmetry": 0.94}, "Y2": {"Vzz_1e21_V_per_m2": -5.57, "asymmetry": 0.2}, "Y3": {"Vzz_1e21_V_per_m2": 5.12, "asymmetry": 0.79}, "Y4": {"Vzz_1e21_V_per_m2": -2.66, "asymmetry": 0.21}, "As1": {"Vzz_1e21_V_per_m2": 1.44, "asymmetry": 0.19, "Vzz_axis": "at 90° to its shortest bond (to Y)", "isotope": "75As", "quadrupole_coupling_size_MHz": 10.8, "highest_NQR_line_MHz": 5.44}, "As2": {"Vzz_1e21_V_per_m2": -1.15, "asymmetry": 0.73, "Vzz_axis": "at 63° to its shortest bond (to Y)", "isotope": "75As", "quadrupole_coupling_size_MHz": 8.61, "highest_NQR_line_MHz": 4.67}, "Se1": {"Vzz_1e21_V_per_m2": -1.14, "asymmetry": 0.91}, "Se2": {"Vzz_1e21_V_per_m2": 0.94, "asymmetry": 0.69}, "Se3": {"Vzz_1e21_V_per_m2": 1.44, "asymmetry": 0.65}}}, "structure": {"cell": {"a": 11.431, "b": 11.454, "c": 8.083, "beta": 134.81}, "sites": [["Y", "4g", 0, 0.2458, 0], ["Y", "4h", 0, 0.2486, 0.5], ["Y", "4i", 0.2431, 0, 0.4944], ["Y", "4i", 0.2468, 0, 0.0001], ["As", "2a", 0, 0, 0], ["As", "4f", 0.25, 0.25, 0.5], ["Se", "2b", 0, 0.5, 0], ["Se", "2d", 0, 0.5, 0.5], ["Se", "4e", 0.25, 0.25, 0]], "relaxed_in": "r²SCAN+rVV10", "starting_structure": "a calculated one from the Alexandria database"}, "ground_state": {"method": "r²SCAN+rVV10", "program": "dft", "energy_above_hull_meV_per_atom": 33, "magnetic_order": "none"}, "notes_on_the_results": {"notes": ["At As1, a coarser mesh of k-points changes the gradient by 5%.", "At As2, a coarser mesh of k-points changes the gradient by 7%.", "By Löwdin's projections, As1's p orbital along the axis of Vzz holds 1.34 electrons, and the two across it 1.35 each on average; As2's p orbital along the axis of Vzz holds 1.37 electrons, and the two across it 1.36 each on average. These counts move charge from anions to cations, so they compare only between sites with like neighbours, and to about 0.03 electron. In our tests an imbalance of under 0.2 electron followed the gradient poorly.", "At Y1, Y2, Y3, Y4, Se1, Se2 and Se3, a coarser mesh of k-points may change the gradient by up to a quarter, or by 0.04 × 10²¹ V/m² where it is small.", "Where the asymmetry is near 1, Vzz's sign and axis say little."]}, "run_times": {"this_property": ["r²SCAN+rVV10 single point with electric field gradients, 2 runs (15 atoms): 20 s (6×6×6 k-mesh) and 31 s (8×8×8 k-mesh) on 16 vCPUs (AMD EPYC).", "r²SCAN+rVV10 single point (15 atoms, 6×6×6 k-mesh): 31 s on 16 vCPUs (AMD EPYC).", "Together these used 22 vCPU-minutes."]}}